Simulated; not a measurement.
{"formula": "VPt", "space_group": "P4/mmm", "property": "magnetocrystalline anisotropy and orbital moments", "method": {"name": "r²SCAN with spin–orbit coupling, in the projected form, by second variation, summed by tetrahedra", "program": "dft", "known_error": "On 20 ferromagnetic metals in our tests, given their measured structures and orders, it had the measured easy direction for 16 and the anisotropy constant within a factor of two for 10, but another order can reverse its sign. r²SCAN has no unique form for spins that can tilt. On 60 random magnets with small cells, in the DFT code but with smearing, older PAW data and coarser k-meshes, the spin–orbit part in its multicollinear form, which we trust less, differed from the projected form's by a median of 21%, and had the other sign for 6. In the projected form, second variation came within 10% of self-consistent runs for 56 of the 58 of those that had both."}, "notes": ["In the calculated order, spins are opposed in all of the V–V pairs at 2.71 Å and in none at 3.83 Å. The real crystal's pattern can be another.", "With so heavy an element, second variation can be a third off a self-consistent result.", "The anisotropy is for 0 K, and includes the dipolar energy. We haven't tested the orbital moments against measurements.", "The remaining notes are on the crystal's structure and ground state.", "A real form can lie above another if it is made at high pressure or temperature. DFT can also misrank two forms, as r²SCAN puts rutile above anatase, and hcp Co above bcc.", "r²SCAN can give a metal moments that are too large, or that the real one lacks, and can choose the wrong order."], "caution": "The crystal's structure or ground state is in some doubt; see the notes after the results.", "values": {"anisotropy_constant_MJ_per_m3": -1.79, "anisotropy_energy_meV_per_magnetic_atom": -0.32, "easy_plane_at_right_angles_to": "c", "direction_is_clear_of_the_k_point_error": true, "orbital_moments_μB": {"spins along c": {"V": -0.003}, "spins along a": {"V": 0.009}}}, "structure": {"cell": {"a": 2.706, "c": 3.878}, "sites": [["V", "1a", 0, 0, 0], ["Pt", "1d", 0.5, 0.5, 0.5]], "relaxed_in": "r²SCAN", "starting_structure": "a measured one from the Crystallography Open Database"}, "ground_state": {"method": "r²SCAN", "program": "dft", "energy_above_hull_meV_per_atom": 41, "magnetic_order": "antiferromagnetic"}, "notes_on_the_results": {"notes": ["Spin–orbit coupling is added to the collinear state by second variation. In r²SCAN the spin moments within atomic spheres are V ±1.11 μB.", "The spins lie in the plane at right angles to c. Along c they cost 0.316 meV per magnetic atom more, so K = −1.79 MJ/m³, to within about 0.03 from the k-points and how they are summed.", "In meV per magnetic atom, the energy along a less that along c is made of −0.328 from spin–orbit coupling in second variation with smearing, +0.003 from removing the smearing and +0.009 from the dipolar fields between the atoms (without a sample's shape). Half the change in each element's spin–orbit energy is V +0.070, Pt −0.428. That splits what two elements cause together equally between them, and would add up to the first part if second order were exact.", "Orbital moments are means over a site's atoms, projected on orthogonalised (Löwdin) atomic orbitals, in second variation, and positive where parallel to the atom's spin.", "The dipolar part is summed over the spin density of the run without spin–orbit coupling. It leaves out each atom's field on itself, taking an atom to be all the points that lie nearest to it.", "In its projected form, r²SCAN sees the spin density only along the direction that is being tested, so a tilt of the spins away from that direction has no exchange field.", "The finest k-mesh has 18,522 points. The directions' energies are summed on it by tetrahedra, which have no smearing but converge more slowly with the k-mesh. The density, the spin and orbital moments and the elements' shares have a Gaussian smearing of 0.1 eV. The PAW data and the cutoff, of 627 eV, are the defaults of the DFT code.", "The remaining notes are on the crystal's structure and ground state.", "The crystal lies 41 meV per atom above another structure of this formula, one from the Materials Project in space group Pmma."]}, "run_times": {"this_property": ["r²SCAN single point (4 atoms, 686 k-points, spin-polarised): 8 s on 4 vCPUs (Intel Xeon).", "NumPy and SciPy, dipolar sum over the spin density: 1 s on 4 vCPUs (Intel Xeon).", "r²SCAN single point with force-theorem magnetic anisotropy, continued from the converged state, 2 runs (4 atoms, 686 k-points, spin-polarised): 77 s (5,488-point k-mesh for the non-self-consistent bands) and 2.5 min (18,522-point k-mesh for the non-self-consistent bands) on 4 vCPUs (Intel Xeon).", "Together these used 16 vCPU-minutes."]}}